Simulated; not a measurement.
{"formula": "Bi2Cu2HfO4Se2", "space_group": "I4/mmm", "property": "phonon spectrum", "method": {"name": "harmonic phonons by finite displacements in r²SCAN", "program": "Our DFT code for the forces and phonopy 4.13 for the interpolation, with our own scripts for the force constants and sums", "known_error": "In our tests of r²SCAN, 11 of 136 crystals with a measured structure had an imaginary mode, and in 7 crystals whose lowest mode was at 20i to 73i cm⁻¹, VASP's lay within 9 cm⁻¹ of it."}, "notes": ["The force constants are from frozen waves at 4 distinct wavevectors, on a superlattice that is at least 7 Å across.", "The LO–TO splitting is from Born charges and ε∞ found by perturbation theory in our DFT code with r²SCAN.", "The zone's boundary is listed only where a wave doubles the cell.", "The dispersion's lines are in the reciprocal axes of the conventional cell, and run from Γ up to the wave that doubles the primitive cell. A point with * is interpolated, which is least sure for the lowest branches, and can make a real mode imaginary. At ζ = 0 the longitudinal modes have their shift for that direction. On a superlattice under 10 Å across, a low mode with * can be off by half or more, as one was in our test of HfVGe.", "A negative frequency is an imaginary one.", "Wavevectors q are in the reciprocal axes of the conventional cell.", "The vibrations are calculated without spin–orbit coupling, which can shift them with such heavy atoms.", "The remaining notes are on the crystal's structure and ground state.", "r²SCAN binds monovalent Cu in oxides too weakly against divalent Cu and the metal, by about 0.1 eV for each Cu atom in our test against measurement. So it makes Cu₂O unstable against CuO and Cu, though the real one is stable.", "The ground state's two gaps alone don't show whether spin–orbit coupling has inverted the bands.", "r²SCAN puts Cu's and Ag's filled d levels too high, so such a compound's gap is typically 0.8 to 1.5 eV too narrow, and can close.", "With spin–orbit coupling a gap in r²SCAN is usually too narrow, unless the bands are inverted, so it needn't be nearer the real one than the gap without."], "caution": "Some of these results are doubtful; see the notes after them.", "structure": {"cell": {"a": 3.758, "c": 23.86}, "sites": [["Bi", "4e", 0, 0, 0.393], ["Cu", "4d", 0, 0.5, 0.25], ["Hf", "2a", 0, 0, 0], ["O", "8g", 0, 0.5, 0.0517], ["Se", "4e", 0, 0, 0.1813]], "relaxed_in": "r²SCAN", "starting_structure": "a calculated one from the Alexandria database"}, "values": {"has_imaginary_modes": true, "most_imaginary_frequency_cm-1": -177, "most_imaginary_at": "q = (1/2, 1/2, 0)", "highest_frequency_cm-1": 607, "optical_frequencies_at_gamma_cm-1": [52, 52, 54, 54, 74, 74, 79, 99, 99, 104, 104, 112, 137, 156, 156, 160, 185, 204, 214, 214, 217, 237, 237, 365, 484, 484, 486, 486, 499, 607], "frequencies_at_zone_boundary_cm-1": {"q = (1/2, 1/2, 0)": [-177, 73, 76, 77, 77, 78, 78, 81, 82, 83, 99, 100, 130, 131, 132, 166, 169, 173, 173, 184, 185, 189, 190, 241, 253, 262, 262, 477, 477, 482, 500, 547, 599], "q = (0, 0, 1)": [24, 24, 34, 34, 46, 62, 62, 69, 74, 74, 99, 99, 102, 102, 111, 145, 156, 156, 181, 198, 205, 214, 214, 219, 237, 237, 484, 484, 486, 486, 499, 531, 607], "q = (1/2, 0, 1/2)": [64, 64, 65, 67, 68, 77, 80, 80, 82, 93, 100, 101, 137, 138, 138, 142, 162, 165, 168, 177, 180, 199, 320, 359, 366, 368, 417, 419, 430, 450, 475, 512, 562]}, "dispersion_cm-1": {"(ζ, 0, 0)": {"ζ = 0": [0, 0, 0, 52, 52, 54, 59, 74, 74, 79, 99, 99, 104, 112, 133, 137, 156, 156, 160, 185, 204, 214, 217, 237, 237, 358, 365, 485, 485, 486, 496, 499, 607], "ζ = 1/2*": [64, 64, 65, 67, 67, 79, 80, 80, 80, 93, 100, 101, 137, 138, 138, 142, 162, 165, 169, 177, 181, 199, 320, 359, 366, 368, 417, 419, 430, 450, 475, 512, 562], "ζ = 1": [24, 24, 34, 34, 46, 62, 62, 69, 74, 74, 99, 99, 102, 102, 111, 145, 156, 156, 181, 198, 205, 214, 214, 219, 237, 237, 484, 484, 486, 486, 499, 531, 607]}, "(ζ, ζ, 0)": {"ζ = 0": [0, 0, 0, 52, 52, 54, 59, 74, 74, 79, 99, 99, 104, 112, 133, 137, 156, 156, 160, 185, 204, 214, 217, 237, 237, 358, 365, 485, 485, 486, 496, 499, 607], "ζ = 1/4*": [32, 53, 56, 70, 70, 79, 86, 88, 98, 101, 105, 114, 140, 149, 152, 154, 158, 163, 167, 171, 180, 181, 243, 256, 260, 353, 394, 420, 473, 495, 497, 534, 557], "ζ = 1/2": [-177, 73, 76, 77, 77, 78, 78, 81, 82, 83, 99, 100, 130, 131, 132, 166, 169, 173, 173, 184, 185, 189, 190, 241, 253, 262, 262, 477, 477, 482, 500, 547, 599]}, "(0, 0, ζ)": {"ζ = 0": [0, 0, 0, 52, 52, 54, 54, 74, 74, 92, 99, 99, 104, 104, 112, 137, 156, 156, 185, 195, 206, 214, 214, 217, 237, 237, 485, 485, 486, 486, 499, 530, 607], "ζ = 1/2*": [14, 14, 28, 43, 43, 59, 59, 74, 74, 83, 99, 99, 104, 104, 112, 141, 156, 156, 183, 196, 205, 214, 214, 218, 237, 237, 484, 484, 486, 486, 499, 530, 607], "ζ = 1": [24, 24, 34, 34, 46, 62, 62, 69, 74, 74, 99, 99, 102, 102, 111, 145, 156, 156, 181, 198, 205, 214, 214, 219, 237, 237, 484, 484, 486, 486, 499, 531, 607]}}, "density_of_states": {"bin_width_cm-1": 40, "percent_of_modes": [2, 18, 18, 12, 16, 3, 5, 3, 2, 2, 3, 5, 7, 2, 2, 0], "percent_imaginary": 0.4}, "mean_frequency_cm-1": null, "zero_point_energy_meV_per_atom": null, "vibrational_entropy_J_per_K_mol_atoms": null, "isochoric_heat_capacity_J_per_K_mol_atoms": null}, "ground_state": {"method": "r²SCAN", "program": "our DFT code", "energy_above_hull_meV_per_atom": 64, "magnetic_order": "none"}, "notes_on_the_results": {"notes": ["There are imaginary modes at 1 of the 4 wavevectors that were calculated. The lowest calculated mode is 177i cm⁻¹ at q = (1/2, 1/2, 0). It has 100% of its kinetic energy on O, and moves the atoms mostly perpendicular to c. O moves furthest. So the crystal would distort at 0 K, unless zero-point motion prevents it. Heat can make such a structure stable, which harmonic phonons can't show.", "The optical frequencies at Γ are without the shift of the longitudinal modes, which takes none above the highest.", "The sums over the modes don't count as values, since they need every mode to be real. With every imaginary mode, which is 0.4% of all, taken as a real one of the same size, the sums over the zone give a mean frequency of 213 cm⁻¹, a zero-point energy of 39.7 meV per atom, and at 298 K an entropy of 32.5 and a heat capacity of 22.2 J/(K·mol of atoms). The lowest gap in the spectrum runs from 547 to 556 cm⁻¹."]}, "run_times": {"this_property": ["Our DFT code, r²SCAN single point (11 atoms, 392 k-points): 34 s on 4 vCPUs (Intel Xeon).", "Our DFT code, r²SCAN single point, 32 runs: from 30 s (11 atoms, 392 k-points) to 3.0 min (22 atoms, 196 k-points) on 16 vCPUs, summing to 43 min.", "Our DFT code, r²SCAN DFPT permittivity and Born charges with their ground state (11 atoms, 128 k-points, 675-point k-mesh for the density and further k-points of its own for the field's response): 3.1 min on 16 vCPUs (Intel Xeon).", "phonopy, phonon spectrum and thermal properties from given force constants (11 atoms): 6 s on 4 vCPUs (Intel Xeon).", "phonopy, phonon density of states from given force constants (11 atoms): 3 s on 4 vCPUs (Intel Xeon).", "phonopy, phonon dispersion from given force constants (11 atoms): 1 s on 4 vCPUs (Intel Xeon).", "Together these used 12 vCPU-hours."]}}